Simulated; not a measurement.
{"formula": "Cs3Ac3USe8", "space_group": "R-3m", "property": "relaxed structure and formation energy", "method": {"name": "r²SCAN+rVV10", "program": "dft", "known_error": "On compounds of Pa to Cm in our tests, with or without rVV10, it missed over 50 measured formation enthalpies by 0.07 to 0.08 eV per atom and 147 volumes by 2.2% on average. Its competing phases and elements may have used any of our builds. Put on one zero, their energies agreed within 0.13 meV per atom in nine of ten, but about one magnetic run in fifty ended in another state."}, "notes": ["A learned potential took the relaxation's first steps, and DFT finished it. No distortion of lower symmetry was looked for, except any that an order of spins or orbitals brings, so the crystal may be unstable against one.", "The hull is built from a list of measured and predicted phases of these elements, in the same method. Most of those were relaxed by a learned potential and then loosely by DFT, which in a few left the potential's cell as it was.", "In our tests the cohesive energies of Th to Cm missed by up to 1 eV per atom.", "A label such as Se1 counts that element's sites, in the structure's order.", "The formation energy is relative to bcc Cs, fcc Ac, α-U and trigonal Se.", "Our list of phases has no other structure of this formula, so none was compared.", "A partly filled 5f shell has several states in r²SCAN, and a calculation can end in one that is up to 0.1 eV per atom above the lowest, with another gap and another ranking of the magnetic orders.", "The moments on uranium are the spins alone, without the orbital moment, which opposes the spin and is usually as large or larger. The real moments on uranium, and their order, may be quite different, or they may vanish.", "Actinium and uranium have no stable isotopes, so this crystal is radioactive.", "Its gap is called direct or indirect in the zone of the magnetic cell, which is twice as large as the crystal's primitive cell and folds its bands. r²SCAN puts the filled 5f levels of uranium too high and the empty ones too low, so the real gap may be much wider than r²SCAN's.", "r²SCAN+rVV10 can choose the wrong magnetic order, or give one to a crystal that really has none."], "caution": "Some of these results are doubtful; see the notes after them.", "values": {"formation_energy_eV_per_atom": -1.972, "energy_above_hull_meV_per_atom": 33, "cohesive_energy_eV_per_atom": 4.74, "band_gap_eV": 0.94, "gap_is_direct": false, "least_direct_gap_eV": 1.01, "density_g_per_cm3": 5.46, "volume_Å3_per_atom": 39.5, "magnetic_order": "antiferromagnetic", "kind_of_order_is_decided_in_this_method": false, "net_moment_μB_per_formula_unit": 0.0, "dimensions_of_bonding": 3, "is_polar": false, "nearest_neighbours_Å": {"U–Se": 2.88, "Ac–Se": 3.1, "Cs–Se": 3.63}, "neighbours": {"Cs": "6 Se (2 at 3.63 and 4 at 3.65 Å)", "Ac": "6 Se (2 at 3.10 and 4 at 3.12 Å) [AcSe₆ octahedron, angles 79 to 101°]", "U": "6 Se at 2.88 Å [USe₆ octahedron, angles 87 to 93°]", "Se1": "3 Ac at 3.10 Å and 3 Cs at 3.63 Å", "Se2": "1 U at 2.88 Å, 2 Ac at 3.12 Å and 2 Cs at 3.65 Å"}, "lowest_mixture_of_other_formulas": [{"formula": "CsAcSe2", "space_group": "R-3m", "share_of_atoms": 0.622, "formation_energy_eV_per_atom": -2.103, "structure_is_from": "Alexandria"}, {"formula": "Cs2U2Se5", "space_group": "Cmce", "share_of_atoms": 0.2, "formation_energy_eV_per_atom": -1.59, "structure_is_from": "Alexandria"}, {"formula": "Ac2USe5", "space_group": "Pnma", "share_of_atoms": 0.178, "formation_energy_eV_per_atom": -2.131, "structure_is_by_analogy": true}], "energy_above_that_mixture_meV_per_atom": 33}, "structure": {"cell": {"a": 9.008, "c": 25.296}, "sites": [["Cs", "9d", 0.5, 0, 0.5], ["Ac", "9e", 0.5, 0, 0], ["U", "3a", 0, 0, 0], ["Se", "6c", 0, 0, 0.2669], ["Se", "18h", 0.1548, 0.8452, 0.0621]], "relaxed_in": "r²SCAN+rVV10", "before_relaxation": {"source": "a calculated one from the Alexandria database", "space_group": "R-3m", "cell": {"a": 9.075, "c": 25.626}, "sites": [["Cs", "9d", 0.5, 0, 0.5], ["Ac", "9e", 0.5, 0, 0], ["U", "3a", 0, 0, 0], ["Se", "6c", 0, 0, 0.2676], ["Se", "18h", 0.1544, 0.8456, 0.0609]]}}, "notes_on_the_results": {"notes": ["Its opposed spins lie so far apart that its lead over parallel ones probably comes from another filling of the orbitals, and not from their coupling, so the kind of order isn't decided.", "Through its 6 Se, Ac shares edges with 4 Ac and 2 U. Through its 6 Se, U shares edges with 6 Ac. That count leaves out Cs.", "A further run with spin–orbit coupling didn't finish."]}, "run_times": {"relaxation_and_ground_state": ["The learned potential PET-OMat, first guess at the structure, which DFT may not use (15 atoms): 9 s on 4 vCPUs (Intel Xeon).", "r²SCAN+rVV10 single point, 3 runs (15 atoms): from 39 s (25 k-points, spin-polarised, light settings) to 78 s (16 k-points, spin-polarised) on 4 vCPUs, summing to 2.9 min.", "r²SCAN+rVV10 single point, 13 runs (spin-polarised): from 34 s (15 atoms, 25 k-points, light settings) to 26 min (30 atoms, 18 k-points, light settings) on 16 vCPUs, summing to 90 min.", "r²SCAN+rVV10 single point, 3 runs (30 atoms, 32 k-points, spin-polarised): from 6.7 min (light settings) to 32 min on 32 vCPUs, summing to 53 min.", "r²SCAN+rVV10 relaxation, 5 runs (spin-polarised): from 2.4 min (15 atoms, 196 k-points, 2 steps) to 20 min (30 atoms, 18 k-points, 7 steps) on 16 vCPUs (Intel Xeon), summing to 52 min.", "r²SCAN+rVV10 relaxation (30 atoms, 18 k-points, spin-polarised, 9 steps): 74 min on 32 vCPUs (Intel Xeon).", "r²SCAN+rVV10 relaxation, with its SCF unconverged (30 atoms, 18 k-points, spin-polarised): 11 min on 16 vCPUs (Intel Xeon).", "r²SCAN+rVV10 single point, with its SCF unconverged (30 atoms, 32 k-points, spin-polarised): 23 min on 16 vCPUs (Intel Xeon).", "r²SCAN+rVV10 single point with band energies, with its SCF unconverged, 2 runs (30 atoms, 32 k-points, spin-polarised): 11 min (bands at 67 k-points) and 17 min (bands at 88 k-points) on 16 vCPUs.", "r²SCAN+rVV10 single point with band energies, 2 runs (30 atoms, 32 k-points, spin-polarised): 23 min (bands at 67 k-points) and 31 min (bands at 88 k-points) on 32 vCPUs (Intel Xeon).", "r²SCAN+rVV10 single point with band energies (30 atoms, 12 k-points, bands at 14 k-points, spin-polarised): 35 min on 16 vCPUs (Intel Xeon).", "r²SCAN+rVV10+SOC single point with band energies, with its SCF unconverged (30 atoms, 12 k-points, bands at 14 k-points): 2.7 h on 16 vCPUs (Intel Xeon).", "r²SCAN+rVV10+SOC single point with band energies, unfinished (30 atoms, 12 k-points, bands at 14 k-points): 5.0 h on 16 vCPUs (Intel Xeon).", "Together these used 284 vCPU-hours."]}}